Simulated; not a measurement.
{"formula": "Y2IrAu3Al4", "space_group": "P-4m2", "property": "relaxed structure and formation energy", "method": {"name": "r²SCAN", "program": "our DFT code", "known_error": "On alloys and other crystals with few anions or none in our tests, it missed measured formation enthalpies by 0.05 eV per atom and volumes by 1.5% on average. Its competing phases and elements may have used any of our builds. Put on one zero, their energies agreed within 0.13 meV per atom in nine of ten, but about one magnetic run in fifty ended in another state."}, "notes": ["A learned potential took the relaxation's first steps, and DFT finished it. No distortion of lower symmetry was looked for, except any that an order of spins or orbitals brings, so the crystal may be unstable against one.", "The values with spin–orbit coupling rest on a further run, with no atom moved. All the others leave it out. In our tests on six compounds, our DFT code and VASP differed by 0.01 eV per atom on average in the coupling's effect on the formation energy.", "The hull is built from a list of measured and predicted phases of these elements, in the same method. Most of those were relaxed by a learned potential and then loosely by DFT, which in a few left the potential's cell as it was.", "In our tests the cohesive energies of 22 transition metals missed by 0.4 eV per atom on average, and a compound carries its elements' errors in proportion.", "The states at the Fermi level are averaged over about 0.1 eV.", "A label such as Au1 counts that element's sites, in the structure's order.", "The formation energy is relative to hcp Y (ferromagnetic in r²SCAN, unlike the real metal; the moments lower that metal by about 40 meV per Y atom), fcc Ir, fcc Au and fcc Al.", "Our list of phases has no other structure of this formula, so none was compared."], "structure": {"cell": {"a": 4.22, "c": 10.61}, "sites": [["Y", "2g", 0, 0.5, 0.2455], ["Ir", "1a", 0, 0, 0], ["Au", "1b", 0.5, 0.5, 0], ["Au", "2g", 0, 0.5, 0.639], ["Al", "1c", 0.5, 0.5, 0.5], ["Al", "1d", 0, 0, 0.5], ["Al", "2g", 0, 0.5, 0.8723]], "relaxed_in": "r²SCAN", "before_relaxation": {"source": "a calculated one from the Alexandria database", "space_group": "P-4m2", "cell": {"a": 4.203, "c": 10.892}, "sites": [["Y", "2g", 0, 0.5, 0.2428], ["Ir", "1a", 0, 0, 0], ["Au", "1b", 0.5, 0.5, 0], ["Au", "2g", 0, 0.5, 0.6411], ["Al", "1c", 0.5, 0.5, 0.5], ["Al", "1d", 0, 0, 0.5], ["Al", "2g", 0, 0.5, 0.8709]]}}, "values": {"formation_energy_eV_per_atom": -0.814, "energy_above_hull_meV_per_atom": 69, "cohesive_energy_eV_per_atom": 4.81, "band_gap_eV": 0.0, "states_at_fermi_level_per_eV_per_atom": 0.48, "unenhanced_sommerfeld_coefficient_mJ_per_K2_per_mol_of_atoms": 1.13, "density_g_per_cm3": 9.39, "volume_Å3_per_atom": 18.89, "magnetic_order": "none", "formation_energy_with_spin_orbit_eV_per_atom": -0.843, "band_gap_with_spin_orbit_eV": 0.0, "states_at_fermi_level_with_spin_orbit_per_eV_per_atom": 0.48, "dimensions_of_bonding": 3, "is_polar": false, "nearest_neighbours_Å": {"Au–Al": 2.47, "Ir–Al": 2.51, "Y–Au": 3.23}, "neighbours": {"Y": "6 Au (4 at 3.23 and 2 at 3.35 Å), 8 Al (4 at 3.23 and 4 at 3.43 Å) and 2 Ir at 3.35 Å", "Ir": "4 Al at 2.51 Å, 4 Au at 2.98 Å and 4 Y at 3.35 Å [distorted cuboctahedron]", "Au1": "4 Al at 2.51 Å, 4 Ir at 2.98 Å and 4 Y at 3.35 Å [distorted cuboctahedron]", "Au2": "5 Al (1 at 2.47 and 4 at 2.57 Å) and 4 Y at 3.23 Å", "Al1 and Al2": "4 Au at 2.57 Å, 4 Al at 2.98 Å and 4 Y at 3.43 Å [distorted cuboctahedron]", "Al3": "3 Au (1 at 2.47 and 2 at 2.51 Å), 2 Ir at 2.51 Å and 4 Y at 3.23 Å"}, "lowest_mixture_of_other_formulas": [{"formula": "YAu2Al2", "space_group": "P4/nmm", "share_of_atoms": 0.375, "formation_energy_eV_per_atom": -0.786, "structure_is_by_analogy": true}, {"formula": "Y2Ir3Al9", "space_group": "Cmcm", "share_of_atoms": 0.35, "formation_energy_eV_per_atom": -0.941, "structure_is_from": "the Materials Project"}, {"formula": "YAu2", "space_group": "I4/mmm", "share_of_atoms": 0.225, "formation_energy_eV_per_atom": -0.919, "structure_is_from": "the Materials Project"}, {"formula": "IrAl", "space_group": "Pm-3m", "share_of_atoms": 0.05, "formation_energy_eV_per_atom": -1.037, "structure_is_from": "the Materials Project"}], "energy_above_that_mixture_meV_per_atom": 69}, "notes_on_the_results": {"notes": ["No lower state came from starting with parallel or opposed spins. The first, coarse run had moments, which died in the relaxation."]}, "run_times": {"relaxation_and_ground_state": ["The learned potential PET-MAD, first guess at the structure, which DFT may not use (10 atoms): 19 s on 4 vCPUs (Intel Xeon).", "Our DFT code, r²SCAN single point, 8 runs (10 atoms): from 10 s (200 k-points, light settings) to 23 s (486 k-points) on 4 vCPUs, summing to 2.1 min.", "Our DFT code, r²SCAN single point, 3 runs (20 atoms, spin-polarised, light settings): from 16 s (98 k-points) to 20 s (128 k-points) on 16 vCPUs (AMD EPYC), summing to 56 s.", "Our DFT code, r²SCAN relaxation, 2 runs (10 atoms, 196 k-points, spin-polarised, 6 steps): 12 to 19 s each on 16 vCPUs (AMD EPYC).", "Our DFT code, r²SCAN single point with band energies (10 atoms, 256 k-points, bands at 126 k-points): 10 s on 16 vCPUs (AMD EPYC).", "Our DFT code, r²SCAN single point with density of states (10 atoms, 147 k-points, 1,176-point k-mesh for the density of states): 23 s on 4 vCPUs (Intel Xeon).", "Our DFT code, r²SCAN+SOC single point with density of states (10 atoms, 147 k-points, 1,176-point k-mesh for the density of states): 23 s on 16 vCPUs (AMD EPYC).", "Together these used 43 vCPU-minutes."]}}